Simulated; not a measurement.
{"formula": "Hf4Ir3Cu", "space_group": "I4/mmm", "property": "relaxed structure and formation energy", "method": {"name": "r²SCAN", "program": "dft", "known_error": "On alloys and other crystals with few anions or none in our tests, it missed measured formation enthalpies by 0.05 eV per atom and volumes by 1.5% on average. Its competing phases and elements may have used any of our builds. Put on one zero, their energies agreed within 0.13 meV per atom in nine of ten, but about one magnetic run in fifty ended in another state."}, "notes": ["A learned potential took the relaxation's first steps, and DFT finished it. No distortion of lower symmetry was looked for, except any that an order of spins or orbitals brings, so the crystal may be unstable against one.", "The values with spin–orbit coupling rest on a further run, with no atom moved. All the others leave it out.", "The hull is built from a list of measured and predicted phases of these elements, in the same method. Most of those were relaxed by a learned potential and then loosely by DFT, which in a few left the potential's cell as it was.", "In our tests the cohesive energies of 22 transition metals missed by 0.4 eV per atom on average, and a compound carries its elements' errors in proportion.", "The states at the Fermi level are averaged over about 0.1 eV.", "A label such as Ir1 counts that element's sites, in the structure's order.", "The formation energy is relative to hcp Hf, fcc Ir and fcc Cu."], "values": {"formation_energy_eV_per_atom": -0.809, "energy_above_hull_meV_per_atom": 48, "cohesive_energy_eV_per_atom": 7.15, "band_gap_eV": 0.0, "states_at_fermi_level_per_eV_per_atom": 0.54, "unenhanced_sommerfeld_coefficient_mJ_per_K2_per_mol_of_atoms": 1.27, "density_g_per_cm3": 16.14, "volume_Å3_per_atom": 17.42, "magnetic_order": "none", "formation_energy_with_spin_orbit_eV_per_atom": -0.815, "band_gap_with_spin_orbit_eV": 0.0, "states_at_fermi_level_with_spin_orbit_per_eV_per_atom": 0.54, "dimensions_of_bonding": 3, "is_polar": false, "nearest_neighbours_Å": {"Hf–Ir": 2.71, "Hf–Cu": 2.82}, "neighbours": {"Hf": "6 Ir (2 at 2.71, 2 at 2.82 and 2 at 2.98 Å), 2 Cu at 2.82 Å and 6 Hf (1 at 3.20, 1 at 3.26 and 4 at 3.29 Å)", "Ir1": "8 Hf at 2.82 Å and 4 Cu at 3.29 Å", "Ir2": "8 Hf (4 at 2.71 and 4 at 2.98 Å), 1 Cu at 2.99 Å and 4 Ir at 3.32 Å", "Cu": "8 Hf at 2.82 Å and 6 Ir (2 at 2.99 and 4 at 3.29 Å)"}, "lowest_mixture_of_other_formulas": [{"formula": "HfIr", "space_group": "Cmcm", "share_of_atoms": 0.5, "formation_energy_eV_per_atom": -1.053, "structure_is_by_analogy": true}, {"formula": "Hf2IrCu", "space_group": "P2_1/m", "share_of_atoms": 0.5, "formation_energy_eV_per_atom": -0.662, "structure_is_by_analogy": true}], "energy_above_that_mixture_meV_per_atom": 48}, "structure": {"cell": {"a": 4.646, "c": 12.908}, "sites": [["Hf", "8g", 0, 0.5, 0.1238], ["Ir", "2a", 0, 0, 0], ["Ir", "4e", 0, 0, 0.268], ["Cu", "2b", 0, 0, 0.5]], "relaxed_in": "r²SCAN", "before_relaxation": {"source": "a calculated one from the Alexandria database", "space_group": "I4/mmm", "cell": {"a": 4.681, "c": 12.896}, "sites": [["Hf", "8g", 0, 0.5, 0.1242], ["Ir", "2a", 0, 0, 0], ["Ir", "4e", 0, 0, 0.2671], ["Cu", "2b", 0, 0, 0.5]]}}, "notes_on_the_results": {"notes": ["Another structure of this formula, one built by analogy with a form of Hf₄Co₃Cu, in space group Pmm2, lies 15 meV per atom below the crystal. That structure has a formation energy of −0.824 eV per atom and 17.7 Å³ per atom, and is listed with 8 atoms in its primitive cell. On its own mesh of k-points, that structure's gap is zero in r²SCAN.", "No lower state came from starting with parallel or opposed spins."]}, "run_times": {"relaxation_and_ground_state": ["The learned potential PET-MAD, first guess at the structure, which DFT may not use (8 atoms): 12 s on 4 vCPUs (AMD EPYC).", "r²SCAN single point, 11 runs: from 9 s (8 atoms, 243 k-points, light settings) to 52 s (16 atoms, 128 k-points, spin-polarised, light settings) on 4 vCPUs (Intel Xeon), summing to 4.6 min.", "r²SCAN single point (16 atoms, 128 k-points, spin-polarised, light settings): 8 s on 16 vCPUs (AMD EPYC).", "r²SCAN relaxation (8 atoms, 256 k-points, 6 steps): 29 s on 4 vCPUs (Intel Xeon).", "r²SCAN single point with band energies (8 atoms, 400 k-points, bands at 153 k-points): 39 s on 4 vCPUs (Intel Xeon).", "r²SCAN single point with density of states (8 atoms, 147 k-points, 1,176-point k-mesh for the density of states): 20 s on 4 vCPUs (Intel Xeon).", "r²SCAN+SOC single point with density of states (8 atoms, 147 k-points, 1,176-point k-mesh for the density of states): 12 s on 16 vCPUs (AMD EPYC).", "Together these used 30 vCPU-minutes."]}}